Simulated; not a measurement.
{"formula": "Mg2HgCdS4", "space_group": "I-42m", "property": "pair of antisites", "of": {"defect": "Cd and Hg on each other's sites", "charge": 0}, "method": {"name": "r²SCAN supercell, relaxed in a fixed cell", "program": "dft", "known_error": "It wasn't checked against measurement; in our tests larger cells changed it by up to 0.52 eV, and may change it by more where the two atoms aren't neighbours or leave their sites."}, "notes": ["Two nearby atoms of unlike elements, from among Cd, Hg and Mg, were exchanged in a supercell of 64 atoms that repeats every 11.6 Å, and all atoms were relaxed in the fixed cell.", "Only the neutral defect was calculated, though in a crystal with a gap a charged one may cost less.", "The values leave out spin–orbit coupling.", "The remaining notes are on the crystal's structure and ground state.", "The gap in r²SCAN is typically 20 to 30% too narrow, by our tests."], "values": {"energy_to_exchange_two_nearby_atoms_eV": 0.0}, "structure": {"cell": {"a": 5.799, "c": 11.475}, "sites": [["Mg", "4d", 0, 0.5, 0.25], ["Hg", "2a", 0, 0, 0], ["Cd", "2b", 0, 0, 0.5], ["S", "8i", 0.2479, 0.2479, 0.3673]], "relaxed_in": "r²SCAN", "starting_structure": "a calculated one from the Alexandria database"}, "ground_state": {"method": "r²SCAN", "program": "dft", "energy_above_hull_meV_per_atom": 27, "magnetic_order": "none"}, "notes_on_the_results": {"notes": ["The cheapest pair is Cd–Hg (4.10 Å), whose exchange takes 0.00 eV.", "The mean distance to the atoms that were nearest to each site goes from 2.54 to 2.57 Å with Hg on Cd's site (4 S) and from 2.57 to 2.54 Å with Cd on Hg's site (4 S).", "The crystal's gap in r²SCAN is 2.03 eV, and the swap leaves no level deep in it, and no free electrons or holes.", "A learned potential (PET-OMat) gave DFT its first guesses, and found no other low minimum by pushing the atoms around this pair, leaving aside any in which it goes back. Also relaxed: Cd–Mg (4.08 Å), at the same energy; Hg–Mg (4.08 Å), 0.01 eV higher."]}, "run_times": {"this_property": ["The learned potential PET-OMat, relaxations of a supercell with an antisite pair (64 atoms, 3 defect positions): 32 s on 16 vCPUs (AMD EPYC).", "r²SCAN relaxation in a fixed cell, 4 runs (64 atoms, 9 k-points): from 47 s to 67 s (both of those: 4 steps) on 16 vCPUs (Intel Xeon), summing to 4.0 min.", "r²SCAN single point, 9 runs (64 atoms): from 49 s (16 k-points) to 2.1 min (9 k-points, spin-polarised) on 16 vCPUs (Intel Xeon), summing to 12 min.", "r²SCAN single point, 2 runs (8 atoms): 5 s (72 k-points) and 6 s (128 k-points) on 4 vCPUs (Intel Xeon).", "Together these used 4.4 vCPU-hours.", "Its runs, timed or not, include those on the perfect crystal."]}}